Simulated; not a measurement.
{"formula": "C10H11ClN2O2S", "space_group": "P-1", "property": "Bader charges", "method": {"name": "r²SCAN+rVV10, with Bader's analysis of the density", "program": "our DFT code", "known_error": "In our tests on over 100 crystals, our DFT code's and VASP's mean charges of an element differed by 0.01 e in the median, and by about 0.3 e at most, in perchlorates, where our DFT code's match a calculation with all the electrons."}, "notes": ["Sites are numbered by element in the order of the structure's list, and are given only where an element's atoms differ by 0.05 e or more.", "A Bader charge is not an oxidation state: in a salt it's usually smaller, and in an alloy it also counts how the atoms share the space.", "Our own script averages the atoms' charges, and gives any maximum of the density on a bond between two like atoms of a non-metal or metalloid to those atoms.", "The remaining notes are on the crystal's structure and ground state.", "In a crystal of molecules, the gap in r²SCAN+rVV10 was typically 35 to 45% narrower than by G₀W₀ in our tests."], "values": {"mean_charges_e": {"C": 0.38, "H": 0.14, "O": -1.2, "N": -1.32, "S": 0.01, "Cl": -0.26}, "charges_of_unlike_sites_e": {"C1": 0.75, "C2": 2.15, "C3": 0.39, "C4": 0.0, "C5": 0.42, "C6": -0.01, "C7": 0.02, "C8": 0.0, "C9": 0.01, "C10": 0.03, "H1": 0.51, "H2": 0.49, "H3": 0.1, "H4": 0.05, "H5": 0.03, "H6": 0.07, "H7": 0.08, "H8": 0.05, "H9": 0.03, "H10": 0.09, "H11": 0.03, "O1": -1.24, "O2": -1.15}, "mean_basin_volumes_Å3": {"C": 8.9, "H": 5.8, "O": 15.8, "N": 13.6, "S": 31.3, "Cl": 30.0}}, "structure": {"cell": {"a": 7.004, "b": 7.275, "c": 11.348, "alpha": 79.52, "beta": 79.02, "gamma": 80.97}, "sites": [["C", "2i", 0.076, 0.0471, 0.2764], ["C", "2i", 0.0966, 0.6313, 0.7091], ["C", "2i", 0.1989, 0.9818, 0.0657], ["C", "2i", 0.2116, 0.7859, 0.0815], ["C", "2i", 0.2766, 0.3483, 0.6564], ["C", "2i", 0.2807, 0.0802, 0.9548], ["C", "2i", 0.3125, 0.6889, 0.9893], ["C", "2i", 0.3527, 0.2628, 0.5429], ["C", "2i", 0.385, 0.9833, 0.8636], ["C", "2i", 0.4023, 0.788, 0.8823], ["H", "2i", 0.0467, 0.2263, 0.1244], ["H", "2i", 0.0599, 0.8478, 0.5687], ["H", "2i", 0.1427, 0.708, 0.1647], ["H", "2i", 0.1626, 0.2738, 0.7161], ["H", "2i", 0.2348, 0.2674, 0.4916], ["H", "2i", 0.2661, 0.2331, 0.9407], ["H", "2i", 0.3197, 0.5372, 0.0011], ["H", "2i", 0.3927, 0.3545, 0.7072], ["H", "2i", 0.4118, 0.1155, 0.5673], ["H", "2i", 0.4588, 0.0573, 0.78], ["H", "2i", 0.4704, 0.3354, 0.4856], ["O", "2i", 0.0693, 0.5627, 0.8165], ["O", "2i", 0.1918, 0.5408, 0.6193], ["N", "2i", 0.0325, 0.8138, 0.6617], ["N", "2i", 0.099, 0.0896, 0.1548], ["S", "2i", 0.1661, 0.848, 0.3587], ["Cl", "2i", 0.4605, 0.3327, 0.2311]], "relaxed_in": "r²SCAN+rVV10", "starting_structure": "a measured one from the Crystallography Open Database"}, "ground_state": {"method": "r²SCAN+rVV10", "program": "our DFT code", "energy_above_hull_meV_per_atom": 226, "magnetic_order": "none"}, "notes_on_the_results": {"notes": ["The remaining notes are on the crystal's structure and ground state.", "Its volume ends 8% smaller than in the measured structure from which it began. The calculation leaves out thermal and zero-point expansion."]}, "run_times": {"this_property": ["Our DFT code, r²SCAN+rVV10 single point with Bader charges (54 atoms, 84 k-points): 35 s on 16 vCPUs (AMD EPYC)."]}}